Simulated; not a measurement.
{"film": "amorphous InGaZnO₄ of low density (5.53 g/cm³)", "defect": "one added H", "series": "Added H atoms in amorphous InGaZnO₄ of low density (5.53 g/cm³), from site to site", "method": "Plane-wave PAW DFT in our DFT code, at the one k-point (¼, ¼, ¼) and at the film's own fixed lattice. r²SCAN found the structures, with the middle of a smooth cutoff at 330 eV in the searches and then at 540 eV. HSE06, DD-PBE0 and HISS are single points at those structures, at 510 eV. DD-PBE0 has 1/ε∞ = 0.292 of exact exchange, by the film's calculated ε∞, and HISS is a double range-separated hybrid. An even number of electrons was relaxed without spin, and then tested for a lower magnetic state in r²SCAN, but in the hybrids only at saddles with a narrow gap. \"HSE06, relaxed\" is no single point, but has each structure converged again in HSE06. At each charge DFT relaxed starting structures about the site, and for a full shell that stayed there a learned potential proposed more. The lowest form at the site was taken, which needn't be the lowest in the cell. Where hops were searched, it then settled, step by step, into any lower minimum that it reaches with its electrons kept, either over less than 0.2 eV or, if that minimum is no hop away, by a way no higher than its lowest hop. Values are for the settled form unless they say otherwise. H was searched throughout one sphere, of radius 3.5 Å about an O, so its forms lie at different places. At +1 it's a hydroxyl. At −1 it was searched as H⁻ on metal, and separately as a hydroxyl beside two electrons that metals trap within 4.2 Å of the H, and a level takes the lower of those in each method unless it says otherwise. That second search mostly began by drawing two metals together as the O between them made way. It had no learned potential, hops or settling, so how fast its form arises is unknown, and charge 0 wasn't started from it. A formation energy has the Fermi level at the conduction edge, counts O from ½O₂ and H from ½H₂ at rest, and has Kumagai and Oba's correction for a charge's images. A level (q/q′) is the Fermi level at which those charges tie. Levels are counted from the same method's conduction edge in the perfect cell, with its atoms at rest, so a negative one is in the gap and a positive one in the band. That edge is at Γ, from a 2×2×2 mesh. Electrons that spread over more than a quarter of the atoms are the band's, and give no value. Atoms' shares and charges, lengths and harmonic wavenumbers are r²SCAN's. A free energy adds the ideal gas and three modes for each atom that comes or goes, and no other change in the film's vibrations or edges. To see whether the glass itself had relaxed, each full shell's form was undone, with any missing O put back in the best of up to 25 holes. A form one hop away wasn't, and may include such a gain. It's the end of one of the lowest few hops, and others may end lower. In, Ga and Zn count as bonded to O within 2.65, 2.35 and 2.5 Å, and to H within 2.45, 2.2 and 2.25. A bond to O is broken or made if it passes that by 0.15 Å on both sides. Coordinates are in Å from the O, the vacant site, the H or the middle of two H.", "film's_making": "The film is modelled by 8 cubic, periodic and stoichiometric cells of 168 atoms, with no surface and no hydrogen of their own. A learned potential cooled each from a melt, at 10 K/ps from 1,900 to 700 K, in a swollen box that it then released, which left it less dense, with wider voids. r²SCAN relaxed the cells to zero pressure, though a cube keeps a shear stress of about 1 GPa, and aged them: it put a vacancy (neutral, and +2) or a proton at each O, or a hydride beside each metal atom, relaxed, undid that and relaxed again, and kept any form that was over 0.04 eV lower with no O–O or metal–metal bond. A wider search can still find lower ones. A sputtered or ALD film isn't made so, and its structure may differ.", "known_errors": "At 34 sites r²SCAN's search was repeated with twice the effort and another seed. Of their 60 forms, 49 kept their energy within 0.05 eV. Seven came out lower, by up to 0.4 eV (about 30% of r²SCAN's gap), and four higher, by up to 0.75. Forms in five compositions were relaxed again in cells eight times as large, in r²SCAN at the lower cutoff and with no new search. Some bare vacancies then gave their electrons to the band, and fell by 0.4 to 1.5 eV (30% of r²SCAN's gap or more), so the small cell can hold forms that a film wouldn't. They were all three neutral ones whose filled level lay within 0.3 eV of the conduction edge, three of 13 from there to 0.7, and seven of nine at +1 within 0.6, but none of 13 deeper forms. With electrons kept at the defect, 39 levels moved by 0.05 eV (root mean square; 4% of that gap), and 81 formation energies by 0.06, but 20 others, in which more than five atoms move over 0.5 Å, by 0.18 (15%). At the same structures, 16 r²SCAN levels differed in VASP by 0.04 eV, and 40 formation energies by 0.07 (root mean squares; 3 and 5% of the gap). From each method's conduction edge, 29 levels lay on average 0.57 eV higher in r²SCAN than in the RPA with G₀W₀'s edge, and 0.40 higher in HSE06 (19 and 14% of G₀W₀'s gap). DD-PBE0's and HISS's differed from the RPA's by 2 and 5% of it (root mean squares), though their gaps are 17% wider. Those tests were made before the hydroxyl was searched at −1. With about twice the starts its energy stayed within 0.05 eV at 17 of 24 sites, fell at six, by up to 0.3 eV (about 25% of r²SCAN's gap), and rose at one, by 0.4. A site then also starts from the whole cell's other minima, which lowered about one in eight, by a median of 0.3 eV and up to 1.2. Others may be missed by as much. In cells eight times as large, 20 forms with two electrons trapped beside one H were relaxed again too. Five of the nine whose filled level lay over r²SCAN's conduction edge or within 0.3 eV of it gave them to the band, but none of 11 deeper ones. With their electrons kept, their levels moved by 0.05 eV (root mean square; 3% of r²SCAN's gap). With the hydroxyl, 13 r²SCAN levels differed in VASP by 0.02 eV (2% of the gap), and 11 lay on average 0.57 eV over the RPA's, HSE06's 0.36 over, DD-PBE0's 0.04 under and HISS's 0.06 over (19, 12, 1 and 2% of G₀W₀'s gap). The correction for images puts its whole charge at the H, which by a model of two point charges lowers its level by about 0.02 eV.", "lab_check": "We found no measured thermodynamic level or formation energy of this defect in an amorphous film, so those and their trends with composition are unchecked. r²SCAN and HSE06 make H a shallow donor in crystalline ZnO, In₂O₃ and β-Ga₂O₃, as H or muonium is observed to be, while DD-PBE0 and HISS put its (+1/−1) level 0.3 eV under β-Ga₂O₃'s conduction edge. In dense amorphous InGaZnO₄ each method makes the lowest H⁺ stabler than the lowest H⁻ up to the conduction edge, in all eight cells, and in HSE06 no neutral atom was stable at any of 58 sites, as measured carriers and muons imply. A hydroxyl beside two trapped electrons, which was searched after that check, is stabler than the cell's lowest H⁺ at the edge in one of them in DD-PBE0 and HISS, and in none in r²SCAN or HSE06. With no bar set, H⁻'s filled level there (at the 50 or so sites where it stood out from the valence band) was on average 27% shallower in HSE06 than a measured state that grows with H but may be OH's, and 3 to 6% deeper in HISS and DD-PBE0. Five of hydrogen's harmonic wavenumbers in crystalline ZnO and In₂O₃ were 5.3% from measured ones in r²SCAN (root mean square, with the stretches' anharmonicity taken out), which just misses our bar of 5%. HSE06's gap of amorphous InGaZnO₄ is 21% under measured ones, and DD-PBE0's and HISS's are 8 to 9% over.", "cell": {"atoms": "In24 Ga24 Zn24 O96", "side_Å": 13.19, "film's_density_g/cm³": 5.53}, "site": "cell 8, site 85, an O that was chosen at random, apart from its cell's others", "cell's_gap_eV": {"r²SCAN": 1.25, "HSE06": 2.37, "DD-PBE0": 3.49, "HISS": 3.29, "HSE06, relaxed": 2.42}, "calculated_static_permittivity_in_the_correction": 11.0, "charges": [{"charge": "+1", "starting_structures": "56, of which 11 went to another place or bonding", "hydrogen_is": "a hydroxyl", "hydrogen": [{"nearest_O_Å": 1.002, "next_O_Å": 1.64, "between_those_O_Å": 2.62, "nearest_O's_metals": "Ga at 1.95 Å (4 O), Zn at 1.98 Å (4 O)", "Bader_charge_e": 0.61}], "from_the_chosen_site_Å": 3.4, "film's_change": {"furthest_move": "Zn by 1.99 Å", "move_over_0.5_Å": "6 Zn, 3 O and 2 In", "bonds_broken": "2 In–O and 6 Zn–O", "bonds_made": "1 In–O and 5 Zn–O"}, "atoms_within_3.5_Å_xyz": "H 0.00 0.00 0.00; O 0.23 0.98 0.00; O -0.02 -1.63 -0.19; Ga 1.93 0.74 0.93; Zn -0.59 1.42 -1.75; Zn 1.88 -1.94 -0.50; Ga -0.75 -2.36 1.35; O 2.84 -0.15 -0.39; O 1.77 -0.57 2.21; In -1.32 -1.81 -1.94; O -0.77 -0.11 -2.97; O -2.02 -1.31 2.13; Zn -1.76 0.48 2.75", "H's_wavenumbers_cm⁻¹": [3004, 1327, 859], "formation_energy_eV": {"r²SCAN": -0.78, "HSE06": -0.68, "DD-PBE0": -0.21, "HISS": -0.35, "HSE06, relaxed": -0.65}, "of_which_the_images'_correction_in_r²SCAN_eV": 0.15}, {"charge": "0", "searched_without": "any start from the hydroxyl beside trapped electrons, which with one electron may be a form too, and the lowest", "starting_structures": "2, of which 2 gave electrons to the conduction band", "no_form": "r²SCAN found none here, and the hybrids weren't tried."}, {"charge": "−1", "searched_as": "H⁻ on metal", "starting_structures": "45, of which 11 gave electrons to the conduction band and 2 went to another place or bonding", "hydrogen_is": "H on metal", "hydrogen": [{"nearest_O_Å": 2.483, "its_metals": "In at 1.99 Å (4 O), In at 2.00 Å (5 O)", "Bader_charge_e": -0.48}], "from_the_chosen_site_Å": 2.69, "film's_change": {"furthest_move": "In by 0.40 Å"}, "atoms_within_3.5_Å_xyz": "H 0.00 0.00 0.00; In 1.57 -0.28 1.19; In -1.57 0.66 1.05; Zn 0.96 1.97 -1.01; O -0.02 0.07 2.48; O -0.65 2.57 -0.03; O -2.35 0.75 -1.06; O 2.17 1.57 0.39; O 1.14 0.56 -2.42; O -0.24 -1.78 -2.12; O -2.18 -1.43 1.10; Zn 1.65 -1.30 -1.99; O 2.45 -1.55 -0.18; In -1.00 -0.02 -2.92; O 0.64 -2.87 1.66", "H's_wavenumbers_cm⁻¹": [1176, 1066, 730], "highest_filled_Kohn–Sham_level_with_over_8%_on_H,_where_near_or_over_the_valence_edge_eV": {"r²SCAN": -1.19, "HSE06": -2.06, "DD-PBE0": -3.11, "HISS": -2.8, "HSE06, relaxed": -2.15}, "formation_energy_eV": {"r²SCAN": 1.19, "HSE06": 0.93, "DD-PBE0": 0.42, "HISS": 0.45, "HSE06, relaxed": 0.9}, "of_which_the_images'_correction_in_r²SCAN_eV": 0.12, "to_add_for_a_free_energy_eV": {"for its H, against 0.05 bar of H₂": {"100 °C": 0.3, "250 °C": 0.42}}}, {"charge": "−1", "searched_as": "a hydroxyl beside two trapped electrons", "starting_structures": "97, of which 33 gave electrons to the conduction band, 3 went to another place or bonding and 5 trapped their charge elsewhere in the film", "hydrogen_is": "a hydroxyl", "hydrogen": [{"nearest_O_Å": 1.0, "next_O_Å": 1.62, "between_those_O_Å": 2.61, "nearest_O's_metals": "Ga at 1.94 Å (4 O), Zn at 1.98 Å (4 O)", "Bader_charge_e": 0.61}], "trapped_electrons": {"of_the_highest_filled_level": "In with 4 O has 19% (and gains 0.62 e), In with 5 O has 15% (and gains 0.50 e)", "closest_of_those_metals": "In–In at 3.14 Å, against 3.73 in the perfect film"}, "from_the_chosen_site_Å": 3.46, "film's_change": {"furthest_move": "O by 2.19 Å", "move_over_0.5_Å": "11 O, 6 Zn and 2 In", "bonds_broken": "5 In–O and 6 Zn–O", "bonds_made": "4 In–O and 5 Zn–O"}, "atoms_within_3.5_Å_xyz": "H 0.00 0.00 0.00; O 0.21 0.98 0.02; O -0.01 -1.62 -0.15; Ga 1.90 0.77 0.95; Zn -0.62 1.49 -1.71; Zn 1.87 -1.95 -0.46; Ga -0.77 -2.23 1.43; O 2.78 -0.15 -0.38; In -1.33 -1.76 -1.88; O 1.83 -0.48 2.28; O -0.73 -0.08 -2.90; O -1.93 -0.98 2.10", "H's_wavenumbers_cm⁻¹": [3016, 1334, 857], "trapped_electrons'_Kohn–Sham_level_eV": {"r²SCAN": -0.58, "HSE06": -1.17, "DD-PBE0": -2.12, "HISS": -1.65, "HSE06, relaxed": -1.26}, "formation_energy_eV": {"r²SCAN": 0.35, "HSE06": -0.04, "DD-PBE0": -0.49, "HISS": -0.35, "HSE06, relaxed": -0.08}, "of_which_the_images'_correction_in_r²SCAN_eV": 0.05, "relaxed_at_+1,_in_r²SCAN_at_the_lower_cutoff": {"over_the_form_given_at_+1_eV": 0.0, "film's_furthest_atom_from_its_first_place_Å": 1.96}}], "level_(+1/−1)_from_the_conduction_edge_eV": {"r²SCAN": 0.57, "HSE06": 0.32, "DD-PBE0": -0.14, "HISS": 0.0, "HSE06, relaxed": 0.29}, "that_level_with_each_form_at_−1_eV": {"searched as H⁻ on metal": {"r²SCAN": 0.99, "HSE06": 0.8, "DD-PBE0": 0.32, "HISS": 0.4, "HSE06, relaxed": 0.78}, "searched as a hydroxyl beside two trapped electrons": {"r²SCAN": 0.57, "HSE06": 0.32, "DD-PBE0": -0.14, "HISS": 0.0, "HSE06, relaxed": 0.29}}, "stable_charge_at_the_conduction_edge,_before_any_hop": {"r²SCAN": "+1", "HSE06": "+1", "DD-PBE0": "−1", "HISS": "+1", "HSE06, relaxed": "+1"}, "those_methods_agree_on_it": false, "repeats": [{"method": "Exact exchange with RPA correlation in our DFT code, on r²SCAN's orbitals, with a screening cutoff of 200 eV and at the same k-point and structures. The program warns of so coarse a mesh, but in one InGaZnO₄ cell a 2×2×2 one moved a level and two barriers by under 0.01 eV (about 1% of a barrier). The gap and the edge are G₀W₀'s, on r²SCAN, with a 2×2×2 mesh and a screening cutoff of 100 eV, and the images' correction is r²SCAN's.", "cell's_gap_eV": 2.82, "level_(+1/−1)_with_the_first_form_at_−1,_from_the_conduction_edge_eV": 0.3}], "note_on_the_runs": "A run of rough relaxations has up to four, with the time of all and the steps of the longest.", "run_times": ["rough r²SCAN relaxations of a search, in our DFT code, 29 runs (168 to 169 atoms): 42 to 560 s each on 8 vCPUs (AMD EPYC, Intel Xeon).", "relaxations with a learned potential, and not DFT, 2 runs (169 atoms): 3 to 6 s each on one shared H100.", "rough r²SCAN relaxations of a search, in our DFT code, 30 runs (168 to 169 atoms): 212 to 1,950 s each on 4 vCPUs (AMD EPYC, Intel Xeon).", "r²SCAN relaxation and single point, in our DFT code, 6 runs (168 to 169 atoms): 210 to 483 s each on 8 vCPUs (AMD EPYC, Intel Xeon).", "single points in HSE06, DD-PBE0, HISS, with the search for lower states, in our DFT code, 2 runs (169 atoms): 57 to 90 s each on one H100.", "HSE06 relaxation and single point, in our DFT code, 2 runs (169 atoms): 26 to 28 s each on one H100.", "r²SCAN force constants by finite differences, in our DFT code, 3 runs (169 atoms): 241 to 1,407 s each on 8 vCPUs (AMD EPYC, Intel Xeon).", "single points in HSE06, DD-PBE0, HISS, with the search for lower states, in our DFT code, 2 runs (168 to 169 atoms): 48 to 68 s each on one H200.", "HSE06 relaxation and single point, in our DFT code, 2 runs (168 to 169 atoms): 21 to 33 s each on one H200.", "the molecule H₂ in each method, in our DFT code (2 atoms): 53 s on one H200.", "single point with r²SCAN, then GW, in our DFT code (168 atoms): 52 s on one H200.", "single point with r²SCAN, then the RPA, in our DFT code (169 atoms): 305 s on one H100.", "single point with r²SCAN, then the RPA, in our DFT code (169 atoms): 100 s on one H200.", "single points in r²SCAN, HSE06, DD-PBE0, HISS, with the search for lower states, in our DFT code (168 atoms): 132 s on one H200.", "single points in HSE06, with the search for lower states, in our DFT code (168 atoms): 52 s on one H200."]}